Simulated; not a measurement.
{"what": "the Si 2p and Ge 2p XPS lines at a defect", "defect": "a vacancy of Ge", "place": "2.1 Å into the Si₀.₇₅Ge₀.₂₅ from interface 1, the (001) interface of Si₀.₇₅Ge₀.₂₅ under Si", "stack": "Si₀.₇₅Ge₀.₂₅ on Si(001)", "series": ["XPS lines: the Ge vacancy in a stack of Si₀.₇₅Ge₀.₂₅ on Si(001), by its depth at interface 1, the (001) interface of Si₀.₇₅Ge₀.₂₅ under Si"], "model": "The clean cell has 240 atoms and is 12.2 × 12.2 Å in the plane. It repeats 17 Å of Si₀.₇₅Ge₀.₂₅ and 16 Å of Si, with no vacuum. The cell is a coherent (001) superlattice of 17 Å of Si₀.₇₅Ge₀.₂₅ and 16 Å of Si, with Si's r²SCAN lattice constant in the plane (a = 5.444 Å). The Si₀.₇₅Ge₀.₂₅ is compressed by 0.9%. The alloy is quasi-random, with nearly its mean composition in each plane, and its band edges are those of a small cell that was chosen to match larger random ones'. It was built from the ideal lattices, and r²SCAN relaxed its atoms and, with the alloy ordered, its period.", "method": "XPS binding energies by ΔSCF in VASP 6.6.1, with plane waves to 420 eV and PAW potentials, in the screened hybrid HSE06, the meta-GGA r²SCAN and the GGA PBEsol, each self-consistent. A binding energy is the total energy with one core electron taken from one atom, less the ground state's, with the atoms held. The valence electrons relax about the hole. The hole is spherical and has no spin, and the other core electrons are frozen, so there are no multiplets, spin–orbit splittings, satellites or widths. The structures were relaxed beforehand in our DFT code's HSE06. The runs have the one k-point (¼, ¼, ¼). The electron leaves the cell, and the hole's periodic images are removed by this study's own solution of Komsa and Pasquarello's model, with the layers' calculated optical permittivities. That leaves a lone hole at its nearest interface, with the thick layer on each side going on for ever, and with any layer of under 8.5 Å between them as it is. No layer has free carriers. The defect has the lowest form that a search found near its site, from starts that were built by rule or proposed by learned potentials. It's named as it was built, and its bonds show what it became. Only a few of the added and near atoms have a hole. Most near ones were picked for a bond to an added atom or for the largest change of their potential in our DFT code, so they aren't typical. Each charge has the spin that a search for lower electronic states found in our DFT code, and keeps it with the hole. Of the charges that stayed at the defect, those given are up to three that HSE06 has lowest as the Fermi level crosses the gap of Si₀.₇₅Ge₀.₂₅, with the one at its top, and the neutral one of a bare O vacancy. None under −4 was tried, and those over +4 only for some impurities and added protons. The defect's own images are removed by that model too, with static permittivities, and its cell is lined up with the clean stack at the far atoms. The PAW files are Ge_d_GW and Si_GW. VASP's warning from BRMIX comes once, as a charged cell's run starts from neutral atoms' densities, and is harmless there. Where mixing didn't settle, a run went on by direct minimisation, and any error from FEXCP is that first try's.", "known_errors": "Against measurements, this study's HSE06 values (r²SCAN's at metals) were off on average by 0.32 eV (28.4%) in 55 shifts of atoms at interfaces or defects (with the right sign in 50 of the 51 of 0.3 eV or more), 0.33 eV (12.1%) in 16 shifts between layers (with the right sign in 16 of the 16 of 0.3 eV or more) and 0.42 eV (42% of a typical shift of 1 eV) in 38 lines counted from another element's or from a metal's Fermi level. Our marks are 25% with nine right signs in ten for each of the first two groups, and 0.5 eV for the third. By those, the first misses. Without GeO₂'s values, whose miss led us to change Ge's PAW file, the first group was 0.29 eV (26.6%) off, and the first misses. 49 more measured values have no calculated one. A measured peak's assignment to a bonding is itself often inferred, and some were measured on another shell, as Ga's and Ge's 3d. Of the shifts in the first two groups, Si's 36 were 0.20 eV (10.8%) off; Ge's 5 were 0.70 eV (39%) off, too small. As a test of the frozen core, HSE06's shifts between gas molecules were set against all-electron ΔSCF in PySCF: Si 2p was, on average over 5 shifts, 0.26 eV (12%) too large; Ge 2p was, on average over 4 shifts, 0.04 eV (1%) too large. In r²SCAN, a cell of twice the area moved six shifts in three clean stacks by up to 0.04 eV (4% of a shift of 1 eV), and a 4 × 4 mesh of k-points by up to 0.01. A shift between two layers includes this model's interface dipole. Its error can only be judged from the band offsets, which have the functional's own error too. In our DFT code's HSE06 its barrier for holes from Si₀.₇₅Ge₀.₂₅ into Si, as a mean over its interfaces, is 0.04 eV (21%) over the median of 4 laboratories' measurements. Over this study's defects the size checks average 0.02, 0.03 and 0.07 eV at charges 0, ±1 and ±2 (about 9, 3 and 6% of the initial-state changes), though far-reaching forms have none. At ±3 and ±4, where few have one, the correction for the defect's images averages 0.4 eV (25%). No higher charge has one, so those are the least sure. ", "notes": ["The Fermi levels given are this cell's. With the changes of HSE06's energies in a cell of twice the area, another charge is the lowest over 5% of the gap, and charge −1 is never the lowest.", "An unpaired electron splits the lines of the atoms that it lies on, and the values are of the mean.", "No value is given where it wasn't run, as r²SCAN's hole had drawn electrons into an empty level. That is so in HSE06 for Si113 in charge −1.", "No value is given where the hole pulls an empty level under the filled ones, and draws electrons into it, which sudden photoemission need not do. That is so in r²SCAN and PBEsol for Si113 in charge −1."], "conventions": "A shift is positive where the binding energy is higher, and counts from a layer's mean line in the clean stack: Si 2p and Ge 2p from that of the Si₀.₇₅Ge₀.₂₅. A mean line is that of the layer's regular inner atoms, with their mean initial state and the mean screening of up to three of them. A shift's initial-state part is that of the core's Kohn–Sham level in the ground state, and its final-state part is the rest, which comes from how the hole is screened. Each binding energy is calculated as a difference from the same line in a gas, and put on an absolute scale by the measured Si 2p at 107.3 eV in SiH₄ (as given in Ozaki, arXiv:1607.05544, 2016). A shift uses no measured value. The valence edge of Si₀.₇₅Ge₀.₂₅ is its bulk's, at the layer's middle in the clean stack, in each functional's own bands, and a crystal's includes spin–orbit coupling. Its distance from this cell's last filled level is our DFT code's, with r²SCAN's for PBEsol. A measurement from the Fermi level is higher by that level's height over the edge. An IAO charge is an atom's charge in our DFT code's intrinsic atomic orbitals, in HSE06, without the hole. Atoms keep their numbers in the clean stack. A depth counts from the plane that divides two layers, which an interface's own atoms can lie on either side of. Interface 1 is the (001) interface of Si₀.₇₅Ge₀.₂₅ under Si. Interface 2 is the (001) interface of Si under Si₀.₇₅Ge₀.₂₅. Added atoms follow the last. A change is an atom's binding energy with the defect, less its own in the clean stack. Places in Å count from the defect's centre, with z across the layers. A size check is what a cell of twice the area, relaxed again, would add to a line's initial-state part, going by the potential at that atom in our DFT code's HSE06. The values don't include it.", "mean_lines_of_the_clean_stack": [{"line": "Si 2p", "layer": "Si₀.₇₅Ge₀.₂₅", "inner_atoms": 60, "of_which_a_hole_counts_in_the_mean": 1, "shift_eV": "the zero", "Si 2p binding energy from the valence edge of Si₀.₇₅Ge₀.₂₅, eV": {"HSE06": 99.37, "r²SCAN": 99.5, "PBEsol": 99.82}, "standard_deviation_of_their_initial_state_shifts_in_PBEsol_eV": 0.05, "slope_of_the_layer's_initial_state_shifts_along_z_in_PBEsol_eV_per_nm": 0.0, "part of the line that is screening by the other layers, in the continuum model, eV": 0.0}, {"line": "Ge 2p", "layer": "Si₀.₇₅Ge₀.₂₅", "inner_atoms": 20, "of_which_a_hole_counts_in_the_mean": 1, "shift_eV": "the zero", "Ge 2p binding energy from the valence edge of Si₀.₇₅Ge₀.₂₅, less that of gaseous GeH₄ from the vacuum, eV": {"HSE06": -7.97, "r²SCAN": -7.83, "PBEsol": -7.58}, "standard_deviation_of_their_initial_state_shifts_in_PBEsol_eV": 0.01, "slope_of_the_layer's_initial_state_shifts_along_z_in_PBEsol_eV_per_nm": 0.0, "part of the line that is screening by the other layers, in the continuum model, eV": 0.0}, {"line": "Si 2p", "layer": "Si", "inner_atoms": 80, "of_which_a_hole_counts_in_the_mean": 1, "shift_eV": {"HSE06": 0.0, "r²SCAN": 0.0, "PBEsol": 0.0}, "Si 2p binding energy from the valence edge of Si₀.₇₅Ge₀.₂₅, eV": {"HSE06": 99.37, "r²SCAN": 99.5, "PBEsol": 99.81}, "standard_deviation_of_their_initial_state_shifts_in_PBEsol_eV": 0.0, "slope_of_the_layer's_initial_state_shifts_along_z_in_PBEsol_eV_per_nm": 0.0, "part of the line that is screening by the other layers, in the continuum model, eV": 0.0}], "the_same_atoms_in_the_clean_stack": [{"atom": "Si113", "place": "0.7 Å into the Si₀.₇₅Ge₀.₂₅ from interface 1", "bonds_angstrom": {"Si123": 2.346, "Si103": 2.349, "Si126": 2.352, "Ge106": 2.399}, "iao_charge": 0.02, "Si 2p shift, eV": {"HSE06": 0.01, "r²SCAN": 0.01, "PBEsol": 0.01}, "parts_of_PBEsol's_shift_eV": {"initial_state": 0.0, "final_state": 0.01}}, {"atom": "Ge86", "place": "4.8 Å into the Si₀.₇₅Ge₀.₂₅ from interface 1", "bonds_angstrom": {"Si96": 2.381, "Si76": 2.384, "Ge73": 2.431, "Ge93": 2.438}, "iao_charge": -0.04, "Ge 2p shift, eV": {"HSE06": 0.01, "r²SCAN": 0.01, "PBEsol": 0.01}, "parts_of_PBEsol's_shift_eV": {"initial_state": 0.02, "final_state": -0.01}}], "with_the_defect": [{"charge": "0", "net_spin_moment_mu_B": 0, "Fermi levels at which our DFT code's HSE06 has it lowest of the charges that stayed at the defect, in eV over the valence edge of Si₀.₇₅Ge₀.₂₅ where that layer comes nearest, in a gap of 0.91 eV": [0.0, 0.49], "place": "2.1 Å into the Si₀.₇₅Ge₀.₂₅ from interface 1", "atoms_with_a_hole": [{"atom": "Si113", "which": "2.1 Å from the defect's centre", "place": "0.6 Å into the Si₀.₇₅Ge₀.₂₅ from interface 1", "bonds_angstrom": {"Si123": 2.353, "Si126": 2.36, "Si103": 2.496}, "bond_angles_degrees": [99, 101, 107], "iao_charge": -0.02, "Si 2p shift, eV": {"HSE06": 0.02, "r²SCAN": -0.13, "PBEsol": -0.13}, "parts_of_PBEsol's_shift_eV": {"initial_state": 0.35, "final_state": -0.48}, "change_eV": {"HSE06": 0.01, "r²SCAN": -0.13, "PBEsol": -0.14}, "parts_of_PBEsol's_change_eV": {"initial_state": 0.35, "final_state": -0.49}, "size_check_eV": 0.0}, {"atom": "Ge86", "which": "3.9 Å from the defect's centre", "place": "4.9 Å into the Si₀.₇₅Ge₀.₂₅ from interface 1", "bonds_angstrom": {"Si96": 2.391, "Si76": 2.396, "Ge73": 2.423, "Ge93": 2.44}, "iao_charge": -0.04, "Ge 2p shift, eV": {"HSE06": -0.08, "r²SCAN": -0.09, "PBEsol": -0.09}, "parts_of_PBEsol's_shift_eV": {"initial_state": -0.03, "final_state": -0.06}, "change_eV": {"HSE06": -0.08, "r²SCAN": -0.1, "PBEsol": -0.1}, "parts_of_PBEsol's_change_eV": {"initial_state": -0.04, "final_state": -0.06}, "size_check_eV": -0.01}], "near_atoms_angstrom": {"Si96": [-1.41, -0.45, -1.42], "Si117": [-0.47, 1.41, 1.44], "Si94": [1.4, 0.49, -1.44], "Si113": [0.47, -1.42, 1.45], "Si104": [3.33, 1.18, -0.03], "Si102": [-1.16, 3.37, 0.04], "Si101": [-3.36, -1.2, -0.05], "Si103": [1.2, -3.37, 0.06], "Si121": [-2.38, 1.18, 2.8], "Si83": [2.43, -1.18, -2.75], "Si127": [1.21, 2.4, 2.77], "Si81": [-2.38, 1.21, -2.79], "Si123": [2.38, -1.2, 2.81], "Ge86": [-1.21, -2.4, -2.78], "Si126": [-1.22, -2.41, 2.77], "Si87": [1.17, 2.41, -2.8], "Si97": [0.59, 4.19, -1.35]}, "PBEsol's initial-state changes of the near atoms' lines, with no hole, eV": {"Si96 2p": 0.37, "Si117 2p": 0.38, "Si94 2p": 0.32, "Si113 2p": 0.35, "Si104 2p": 0.29, "Si102 2p": 0.29, "Si101 2p": 0.29, "Si103 2p": 0.29, "Si121 2p": -0.06, "Si83 2p": -0.05, "Si127 2p": -0.05, "Si81 2p": -0.07, "Si123 2p": -0.06, "Ge86 2p": -0.04, "Si126 2p": -0.06, "Si87 2p": -0.06, "Si97 2p": 0.0}}, {"charge": "−1", "net_spin_moment_mu_B": 1, "hirshfeld_spins_in_dft's_HSE06": {"Si113": 0.43}, "Fermi levels at which our DFT code's HSE06 has it lowest of the charges that stayed at the defect, in eV over the valence edge of Si₀.₇₅Ge₀.₂₅ where that layer comes nearest, in a gap of 0.91 eV": [0.5, 0.52], "place": "2.1 Å into the Si₀.₇₅Ge₀.₂₅ from interface 1", "atoms_with_a_hole": [{"atom": "Si113", "which": "2.4 Å from the defect's centre", "place": "0.7 Å into the Si₀.₇₅Ge₀.₂₅ from interface 1", "bonds_angstrom": {"Si123": 2.335, "Si126": 2.342, "Si103": 2.342}, "bond_angles_degrees": [108, 108, 112], "iao_charge": -0.05, "size_check_eV": 0.0}, {"atom": "Ge86", "which": "3.6 Å from the defect's centre", "place": "4.6 Å into the Si₀.₇₅Ge₀.₂₅ from interface 1", "bonds_angstrom": {"Ge73": 2.44, "Ge93": 2.455, "Si76": 2.459, "Si96": 2.566}, "iao_charge": -0.08, "Ge 2p shift, eV": {"HSE06": -0.45, "r²SCAN": -0.45, "PBEsol": -0.4}, "parts_of_PBEsol's_shift_eV": {"initial_state": -0.3, "final_state": -0.1}, "change_eV": {"HSE06": -0.45, "r²SCAN": -0.46, "PBEsol": -0.41}, "parts_of_PBEsol's_change_eV": {"initial_state": -0.32, "final_state": -0.09}, "size_check_eV": 0.0}], "near_atoms_angstrom": {"Si96": [-1.21, -0.19, -0.96], "Si117": [-0.77, 1.57, 1.14], "Si94": [1.47, 0.46, -1.41], "Si113": [0.57, -1.86, 1.38], "Si101": [-3.37, -1.14, -0.01], "Si104": [3.37, 1.15, -0.06], "Ge86": [-1.15, -2.19, -2.56], "Si127": [1.07, 2.31, 2.58], "Si81": [-2.29, 1.23, -2.64], "Si102": [-1.26, 3.6, 0.01], "Si123": [2.36, -1.26, 2.75], "Si103": [1.29, -3.63, 0.02], "Si87": [1.21, 2.4, -2.76], "Si121": [-2.44, 1.23, 2.75], "Si126": [-1.23, -2.46, 2.74], "Si83": [2.5, -1.17, -2.75], "Si114": [2.95, 3.0, 1.34]}, "PBEsol's initial-state changes of the near atoms' lines, with no hole, eV": {"Si96 2p": 0.5, "Si117 2p": -0.25, "Si94 2p": -0.26, "Si113 2p": -0.25, "Si101 2p": -0.14, "Si104 2p": -0.03, "Ge86 2p": -0.32, "Si127 2p": -0.03, "Si81 2p": -0.17, "Si102 2p": -0.26, "Si123 2p": -0.22, "Si103 2p": -0.19, "Si87 2p": -0.3, "Si121 2p": -0.35, "Si126 2p": -0.25, "Si83 2p": -0.35, "Si114 2p": -0.2}}, {"charge": "−2", "net_spin_moment_mu_B": 0, "Fermi levels at which our DFT code's HSE06 has it lowest of the charges that stayed at the defect, in eV over the valence edge of Si₀.₇₅Ge₀.₂₅ where that layer comes nearest, in a gap of 0.91 eV": [0.52, 0.91], "place": "2.1 Å into the Si₀.₇₅Ge₀.₂₅ from interface 1", "new_bonds_angstrom": {"Si94–Si96": 2.63, "Si96–Si113": 2.62, "Si96–Si117": 2.58}, "broken_bonds_angstrom": {"Si81–Si96": 2.72, "Si96–Si101": 2.66}, "atoms_with_a_hole": [{"atom": "Si113", "which": "2.1 Å from the defect's centre", "place": "0.9 Å into the Si₀.₇₅Ge₀.₂₅ from interface 1", "bonds_angstrom": {"Si126": 2.36, "Si103": 2.36, "Si123": 2.413, "Si96": 2.624}, "iao_charge": -0.1, "Si 2p shift, eV": {"HSE06": -0.86, "r²SCAN": -0.85, "PBEsol": -0.74}, "parts_of_PBEsol's_shift_eV": {"initial_state": -0.6, "final_state": -0.14}, "change_eV": {"HSE06": -0.87, "r²SCAN": -0.86, "PBEsol": -0.74}, "parts_of_PBEsol's_change_eV": {"initial_state": -0.6, "final_state": -0.14}, "size_check_eV": 0.02}, {"atom": "Ge86", "which": "3.5 Å from the defect's centre", "place": "4.6 Å into the Si₀.₇₅Ge₀.₂₅ from interface 1", "bonds_angstrom": {"Ge73": 2.454, "Ge93": 2.456, "Si76": 2.475, "Si96": 2.692}, "iao_charge": -0.14, "Ge 2p shift, eV": {"HSE06": -0.9, "r²SCAN": -0.88, "PBEsol": -0.77}, "parts_of_PBEsol's_shift_eV": {"initial_state": -0.66, "final_state": -0.11}, "change_eV": {"HSE06": -0.9, "r²SCAN": -0.88, "PBEsol": -0.77}, "parts_of_PBEsol's_change_eV": {"initial_state": -0.68, "final_state": -0.09}, "size_check_eV": -0.06}], "near_atoms_angstrom": {"Si96": [-0.88, -0.25, -0.6], "Si94": [1.51, 0.51, -1.41], "Si113": [0.38, -1.75, 1.15], "Si117": [-0.75, 1.63, 1.15], "Ge86": [-1.14, -2.16, -2.48], "Si101": [-3.3, -1.15, 0.02], "Si81": [-2.2, 1.13, -2.53], "Si104": [3.41, 1.17, -0.06], "Si127": [1.08, 2.33, 2.59], "Si123": [2.23, -1.25, 2.62], "Si102": [-1.26, 3.63, 0.0], "Si103": [1.26, -3.63, 0.03], "Si87": [1.22, 2.4, -2.78], "Si121": [-2.44, 1.23, 2.74], "Si126": [-1.23, -2.48, 2.72], "Si83": [2.49, -1.17, -2.73], "Ge119": [4.16, -0.62, 1.35]}, "PBEsol's initial-state changes of the near atoms' lines, with no hole, eV": {"Si96 2p": 0.38, "Si94 2p": -0.54, "Si113 2p": -0.6, "Si117 2p": -0.51, "Ge86 2p": -0.68, "Si101 2p": -0.43, "Si81 2p": -0.59, "Si104 2p": -0.24, "Si127 2p": -0.23, "Si123 2p": -0.27, "Si102 2p": -0.49, "Si103 2p": -0.47, "Si87 2p": -0.55, "Si121 2p": -0.5, "Si126 2p": -0.53, "Si83 2p": -0.52, "Ge119 2p": -0.38}}], "agreement_of_the_functionals_on_the_changes": {"margin": 0.1, "all methods": {"on_each_atom's_sign": {"agree": 3, "disagree": 0, "too_close_to_tell": 2}, "on_each_pair's_order": {"agree": 8, "disagree": 0, "too_close_to_tell": 2}}, "r²SCAN against HSE06": {"on_each_atom's_sign": {"agree": 3, "disagree": 0, "too_close_to_tell": 2}, "on_each_pair's_order": {"agree": 8, "disagree": 0, "too_close_to_tell": 2}, "mean_difference": -0.028, "mean_absolute_difference_as_percent_of_the_mean_size": 8.7, "mean_absolute_difference_in_changes_between_atoms_as_percent_of_their_mean_size": 13.4}, "PBEsol against HSE06": {"on_each_atom's_sign": {"agree": 3, "disagree": 0, "too_close_to_tell": 2}, "on_each_pair's_order": {"agree": 8, "disagree": 0, "too_close_to_tell": 2}, "mean_difference": 0.026, "mean_absolute_difference_as_percent_of_the_mean_size": 20.3, "mean_absolute_difference_in_changes_between_atoms_as_percent_of_their_mean_size": 27.2}}, "median minutes for one hole on 32 CPUs, with each functional starting from the last one's orbitals": {"PBEsol": 4.8, "r²SCAN": 8.0, "HSE06": 31.0}, "run_times": ["single points of the ground state in VASP, in PBEsol, then r²SCAN, then HSE06, 4 runs (239 to 240 atoms): 3,167 to 4,655 s each on 32 vCPUs (AMD EPYC).", "single points with a core hole in VASP, in PBEsol, then r²SCAN, then HSE06, 10 runs (239 to 240 atoms): 1,918 to 3,788 s each on 32 vCPUs (AMD EPYC, Intel Xeon).", "single points with a core hole in VASP, in PBEsol, then r²SCAN, 2 runs (239 atoms): 855 to 1,725 s each on 32 vCPUs (AMD EPYC)."]}